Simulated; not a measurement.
{"formula": "Sc2Zn16Ge", "space_group": "R3m", "property": "electric field gradients and quadrupole couplings", "method": {"name": "r²SCAN", "program": "dft", "known_error": "In our tests on 74 crystals, 83 quadrupole couplings of various elements lay typically 10% from the measured ones, and within 25% four times in five, though small ones can be far off."}, "notes": ["The gradients are for atoms at rest. Vzz is the tensor's principal value of largest size. A coupling is the size of eQVzz/h, for the isotope's tabulated quadrupole moment Q (Stone, IAEA, INDC(NDS)-0833, 2021). A site's number counts its element's sites in the structure's order."], "values": {"sites": {"Sc1": {"Vzz_1e21_V_per_m2": 0.49, "asymmetry": 0.0, "Vzz_axis": "along c (towards a neighbouring Ge)", "isotope": "45Sc", "quadrupole_coupling_size_MHz": 2.58, "highest_NQR_line_MHz": 0.554}, "Sc2": {"Vzz_1e21_V_per_m2": 0.84, "asymmetry": 0.0, "Vzz_axis": "along c (towards a neighbouring Zn)", "isotope": "45Sc", "quadrupole_coupling_size_MHz": 4.46, "highest_NQR_line_MHz": 0.955}, "Zn1": {"Vzz_1e21_V_per_m2": -3.1, "asymmetry": 0.0, "isotope": "67Zn", "quadrupole_coupling_size_MHz": 9.14, "highest_NQR_line_MHz": 2.74}, "Zn2": {"Vzz_1e21_V_per_m2": 2.1, "asymmetry": 0.79, "isotope": "67Zn", "quadrupole_coupling_size_MHz": 6.2, "highest_NQR_line_MHz": 1.7}, "Zn3": {"Vzz_1e21_V_per_m2": 0.92, "asymmetry": 0.77, "isotope": "67Zn", "quadrupole_coupling_size_MHz": 2.7, "highest_NQR_line_MHz": 0.742}, "Zn4": {"Vzz_1e21_V_per_m2": 1.84, "asymmetry": 0.6, "isotope": "67Zn", "quadrupole_coupling_size_MHz": 5.44, "highest_NQR_line_MHz": 1.54}, "Zn5": {"Vzz_1e21_V_per_m2": 3.94, "asymmetry": 0.33, "isotope": "67Zn", "quadrupole_coupling_size_MHz": 11.6, "highest_NQR_line_MHz": 3.42}, "Ge": {"Vzz_1e21_V_per_m2": -13.6, "asymmetry": 0.0, "isotope": "73Ge", "quadrupole_coupling_size_MHz": 64.3, "highest_NQR_line_MHz": 10.7}}}, "structure": {"cell": {"a": 8.85, "c": 12.711}, "sites": [["Sc", "3a", 0, 0, 0], ["Sc", "3a", 0, 0, 0.3383], ["Zn", "3a", 0, 0, 0.5751], ["Zn", "9b", 0.1622, 0.8378, 0.5028], ["Zn", "9b", 0.1629, 0.8371, 0.1612], ["Zn", "9b", 0.1751, 0.8249, 0.8451], ["Zn", "18c", 0.0003, 0.3166, 0.6695], ["Ge", "3a", 0, 0, 0.7739]], "relaxed_in": "r²SCAN", "starting_structure": "a calculated one from the Alexandria database"}, "ground_state": {"method": "r²SCAN", "program": "dft", "energy_above_hull_meV_per_atom": 27, "magnetic_order": "none"}, "notes_on_the_results": {"notes": ["At Zn1, Zn2, Zn3, Zn4, Zn5 and Ge, a coarser mesh of k-points may change the gradient by up to a quarter, or by 0.04 × 10²¹ V/m² where it is small."]}, "run_times": {"this_property": ["r²SCAN single point with electric field gradients, 2 runs (19 atoms): 18 s (400 k-points) and 1.8 min (864 k-points) on 16 vCPUs."]}}